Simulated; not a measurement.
{"fragment": "N", "formula": "N", "covered_by": "Me-amd*, 4 in the cell, or 2.5 a nm²", "abbreviations": {"Me-amd": "N,N'-dimethylacetamidinate, C4H9N2"}, "face": "Ir(111)", "about": "Part of a network of reactions for the thermal atomic layer deposition of Ir on itself. The slab was cut from the crystal at rev-vdW-DF2's lattice (a = 3.859 Å), and is 11.1 Å thick, with its lowest 67% of atoms held. In rev-vdW-DF2's tests of this slab with Cl, CO and an adatom, a finer k-mesh than the energies' moved an energy of adsorption by up to 0.02 eV (1.0%), a wider cell (where the site was the same) by 0.05 eV (2.3%), and more held layers by 0.06 eV (2.9%), where the percentages are of those energies' mean size.", "method": "Plane-wave PAW DFT in our DFT code. rev-vdW-DF2 made the structures and vibrations, from starts that learned potentials proposed, and r²SCAN+rVV10, optB88-vdW and RPBE are single points on those structures. optB88-vdW is close kin to rev-vdW-DF2, so their agreement shows little. RPBE has no dispersion, so it binds large fragments too weakly, to the slab and to each other. A star marks what is adsorbed. Energies are electronic, with no zero-point energy unless they say so. PET-MAD ran with D3 dispersion. The slab is Ir150, with its lowest 100 atoms held, in a cell of 1.61 nm² by 30 Å, with a dipole correction. Its k-mesh is 2×2 shifted for structures and 3×3 shifted for energies, which are extrapolated from a Gaussian smearing of 0.2 eV. Each energy had a search for lower electronic states. rev-vdW-DF2's also tested for a magnet, and the other methods have spin only where it found one. In a bond or a structure the slab's atoms are marked (s) and the layer's (l), and z is from the slab's highest atom under the layer alone. Atoms count as bonded within 1.22 times the sum of their covalent radii plus 0.1 Å, and hollows of different stacking aren't told apart. Wavenumbers are with the slab held still, so by the reduced mass the stretch of a bond to one of its atoms is too low, by up to about half where that atom is much the lighter. The layer is held still too, so the stretch of a heavy atom's bond to one of its light atoms can be several times too low. The layer's copies are spectators, and whatever the equation names is added to them. Every structure has that same count, which stay whole on the slab but are arranged anew, and its energy is taken against the layer alone, as its own search arranged it, which needn't be the lowest way. What is added can squeeze the spectators into the rest of a small cell, which can cost more than on a wide face at this coverage. Only a metal atom that is added, bare or in a complex, may bond to spectators, and not if one of its ligands is their like. Any other bond to one counts as another species, and so as another step. Whether such a layer would form, or last at a process's temperature, isn't tested here.", "the_layer_alone_in_rev-vdW-DF2": {"copies_by_their_bonds": {"N to 1 Ir (×2)": 4}}, "known_errors": ["Against 9 binding energies of H, O and small molecules on Ru, Rh and Ir, derived from measurements, the mean absolute error was 0.33 eV (29% of the mean size) in rev-vdW-DF2, 0.49 (43%) in r²SCAN+rVV10, 0.33 (29%) in optB88-vdW and 0.29 (25%) in RPBE. In rev-vdW-DF2, all of them were too strong. RPBE's error is mostly that of NH₃ and two alkanes, which it binds too weakly or not at all. In rev-vdW-DF2, 7 differences between them of over 0.2 eV (0.61 on average) were 25% off, and 100% had the right sign. So rev-vdW-DF2 missed our pass mark (0.2 eV and 25%, with differences under 50% off and 85% right in sign). Trends between faces are barely tested. No measured case had a halogen, a precursor or a large ligand, or was on Mo or a compound.", "That check is of clean faces. Among spectators only two values were checked, water's binding among O on Ru and CO's barrier to burning among O on Rh (with 0.44 of a layer, against the measured 0.5), and the mean absolute error was 0.18 eV (20% of the mean size) in rev-vdW-DF2, 0.33 (37%) in r²SCAN+rVV10, 0.18 (21%) in optB88-vdW and 0.27 (30%) in RPBE. These are too few for a pass.", "A lower arrangement may exist. A fragment that is no step's reactant has seldom had such a start.", "Of 161 random states and tops on covered faces, a search twice as long from another seed found one lower by over 0.1 eV for 29 (18%), by 1.12 eV at most, and only a higher one for 25. It found one for 1 of the 2 that had none.", "In 14 random cases with no spin in the narrower cells, VASP's r²SCAN+rVV10 gave the saddles' heights over their two ends within 0.008 eV of this program's on average (1.0% of their mean size), and 0.04 eV at worst."], "search": "The learned potential PET-MAD relaxed 73 starts, and then 32 changes to the lowest. Some were set aside, as a spectator broke up (14 starts). Another learned potential relaxed the lowest again. DFT relaxed 4 of the proposed structures.", "reaction": "NH3(g) → N* + 1.5 H2(g)", "its_energy_eV": {"covered": {"rev-vdW-DF2": 0.48, "r²SCAN+rVV10": 0.54, "optB88-vdW": 0.49, "RPBE": 0.73, "range": "0.25 eV, 45% of their mean size (0.06 eV without RPBE)", "signs": "agree"}, "clean": {"rev-vdW-DF2": 0.49, "r²SCAN+rVV10": 0.52, "optB88-vdW": 0.51, "RPBE": 0.91}}, "rise_from_the_clean_face_eV": {"rev-vdW-DF2": -0.01, "r²SCAN+rVV10": 0.02, "optB88-vdW": -0.02, "RPBE": -0.17, "range": "0.19 eV, of values near zero (0.04 eV without RPBE)", "signs": "too near zero to tell"}, "in_rev-vdW-DF2": {"bonded": "N to 3 Ir", "bonded_on_the_clean_face": "N to 3 Ir", "bonds_to_the_slab_Å": {"N1–Ir(s)": [1.96, 1.97, 1.97]}, "bader_charge_e": -0.8, "work_function_eV": {"the_layer_alone": 3.1, "with_it": 3.09}, "wavenumbers_cm-1": "454 460 531", "to_the_nearest_spectators_Å": ["N1–N(l) 3.32", "N1–N(l) 3.33", "N1–H(l) 4.29"], "structure_Å": "N1 0.00 0.00 1.02; Ir(s) -1.41 -0.81 -0.07; Ir(s) 1.43 -0.78 -0.07; Ir(s) 0.04 1.63 -0.07; N(l) -2.63 1.76 2.04; N(l) 0.18 -3.17 2.04; H(l) 4.10 0.30 2.27"}, "notes": ["Some of the clean face's values are from a cell of another width."], "run_times": ["a search for a fragment's layers with the learned potential PET-MAD (270 atoms): 10,262 s on 16 vCPUs (AMD EPYC).", "anneals by molecular dynamics, and relaxations with a learned potential, and not DFT (210 atoms): 48 s on one shared H100.", "relaxations with a learned potential, and not DFT, 2 runs (210 to 211 atoms): 1 s each on one shared H100.", "rev-vdW-DF2 relaxation of a slab in our DFT code, 8 runs (210 to 211 atoms): 426 to 1,205 s each on 16 vCPUs (AMD EPYC, Intel Xeon).", "rev-vdW-DF2 single point on a slab in our DFT code, with a search for lower electronic states, 2 runs (210 to 211 atoms): 1,086 to 1,369 s each on 32 vCPUs (Intel Xeon).", "a search for a fragment's poses with the learned potential PET-MAD (151 atoms): 72 s on 16 vCPUs (AMD EPYC).", "a search for a fragment's poses among spectators with the learned potential PET-MAD (211 atoms): 807 s on 16 vCPUs (AMD EPYC).", "r²SCAN+rVV10 single point on a slab in our DFT code, with a search for lower electronic states, 2 runs (210 to 211 atoms): 612 to 983 s each on 32 vCPUs (Intel Xeon).", "optB88-vdW single point on a slab in our DFT code, with a search for lower electronic states, 2 runs (210 to 211 atoms): 160 to 194 s each on 32 vCPUs (AMD EPYC, Intel Xeon).", "RPBE single point on a slab in our DFT code, with a search for lower electronic states, 2 runs (210 to 211 atoms): 170 to 217 s each on 32 vCPUs (AMD EPYC, Intel Xeon).", "rev-vdW-DF2 single point on a slab in our DFT code, with a search for lower electronic states (210 atoms): 254 s on 16 vCPUs (Intel Xeon).", "rev-vdW-DF2 force constants of an adsorbate by finite differences in our DFT code (211 atoms): 1,603 s on 16 vCPUs (Intel Xeon)."]}